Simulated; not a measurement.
{"formula": "Sn2TeSe", "space_group": "Pmc2_1", "property": "orbital make-up of the electronic states", "method": {"name": "r²SCAN+rVV10, with Löwdin's projections of the states", "program": "our DFT code", "known_error": "In our tests on 61 crystals, our DFT code and VASP agreed within 0.05 eV on a centre and 1 point on a share nine times in ten, but another choice of orbitals often changes a share by 10 to 60% of itself, and typically moves a centre by 0.1 eV, or by 0.3 for an early metal's d and 0.7 for a metal's p."}, "notes": ["Our DFT code projects the states on free atoms' orbitals, made orthogonal by Löwdin's method, and our own script averages over energy, so counts and shares are approximate.", "A shell's centre is the mean energy of the middle 80% of its filled states, over all its element's atoms, and its marks are the means around their 10% and 90% points. Its count includes its share of the bonds, so a formally empty shell has one too.", "Energies are from the valence-band top, and states are counted down to −17 eV. A shell may have gaps between its marks, so its centre is a mean and needn't be a level. Weight in a distant band can pull a mark far out, and the centre too.", "The shares of the highest filled and the lowest empty state are means over any states that are degenerate with them. Those within 0.3 eV can differ, since a flatter band nearby can outweigh that state.", "The rest of the states lies in shells that aren't named, such as most elements' outer s, or in no orbital, as between the atoms.", "These states are calculated without spin–orbit coupling, which would split Se 4p, Sn 5p and Te 5p.", "The remaining notes are on the crystal's structure and ground state.", "Without spin–orbit coupling, a narrow gap in r²SCAN+rVV10 of a compound of Sb, Te, Hg or Tl can be too wide as well as too narrow."], "structure": {"cell": {"a": 4.263, "b": 4.725, "c": 11.865}, "sites": [["Sn", "2a", 0, 0.1106, 0], ["Sn", "2b", 0.5, 0.3228, 0.2365], ["Te", "2a", 0, 0.2458, 0.7535], ["Se", "2b", 0.5, 0.2617, 0.4652]], "relaxed_in": "r²SCAN+rVV10", "starting_structure": "a calculated one from the Open Quantum Materials Database"}, "values": {"filled_shells": {"Sn 5s": {"electrons_per_atom": 1.8, "centre_eV": -6.14, "lower_mark_eV": -9.3, "upper_mark_eV": -1.2}, "Sn 5p": {"electrons_per_atom": 1.9, "centre_eV": null, "lower_mark_eV": null, "upper_mark_eV": -1.2}, "Te 5s": {"electrons_per_atom": 1.8, "centre_eV": -11.28, "lower_mark_eV": -11.8, "upper_mark_eV": -7.0}, "Te 5p": {"electrons_per_atom": 4.3, "centre_eV": -2.72, "lower_mark_eV": -6.3, "upper_mark_eV": -0.8}, "Se 4p": {"electrons_per_atom": 4.5, "centre_eV": -2.97, "lower_mark_eV": -6.3, "upper_mark_eV": -1.2}}, "shares_within_0.3_eV_of_the_valence_band_top_percent": {"Te 5p": 40, "Sn 5s": 24, "Sn 5p": 17, "Se 4p": 16, "Te 5s": 1, "the rest": 3}, "shares_within_0.3_eV_of_the_conduction_band_bottom_percent": {"Sn 5p": 66, "Se 4p": 8, "Sn 5s": 7, "Te 5p": 7, "Te 5s": 4, "the rest": 9}, "shares_of_the_highest_filled_state_percent": {"Te 5p": 41, "Sn 5s": 34, "Sn 5p": 19, "Se 4p": 1, "the rest": 4}, "shares_of_the_lowest_empty_state_percent": {"Sn 5p": 76, "Sn 5s": 7, "Te 5s": 4, "Se 4p": 3, "Te 5p": 3, "the rest": 6}}, "ground_state": {"method": "r²SCAN+rVV10", "program": "our DFT code", "energy_above_hull_meV_per_atom": 21, "magnetic_order": "none"}, "notes_on_the_results": {"notes": ["Part of Sn 5p lies far down, among the s bands, which pull its lower mark down to −11.0 eV, and can pull its centre too, which comes out at −3.70 eV, so neither is given as a value."]}, "run_times": {"this_property": ["Our DFT code, r²SCAN+rVV10 single point with density of states (8 atoms, 126 k-points, 780-point k-mesh for the density of states): 49 s on 16 vCPUs (Intel Xeon)."]}}